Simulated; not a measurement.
{"property": "capture of carriers at a defect's level", "host": "α-quartz SiO₂", "formula": "SiO2", "space_group": "P3_221", "defect": "an interstitial B", "symbol": "B_i", "level": "(+1/0)", "method": "Every value is calculated by DFT, and not measured, in our plane-wave PAW DFT code. Each is under its method's name: the screened hybrid HSE06; DD-r²SCAN, which is r²SCAN with a share of 1/ε∞ = 0.417 of unscreened exact exchange; the middle-range hybrid HISS; or plain r²SCAN, whose gap is too narrow. The cell has 144 sites, on r²SCAN's lattice, with one mean-value k-point and smooth cutoffs centred on 510 eV (HSE06 and HISS) and 540 eV (DD-r²SCAN and r²SCAN). Each charge's start came from a search of many sites, shapes and spins in r²SCAN and HSE06. HSE06 relaxed those starts. To find two states that a downhill path joins, one charge's structure is then given the other charge and relaxed. Each method relaxed both states at those spins, and followed each along the line through the minima, with closed shells kept unpolarised. Lower electronic states were searched for at both minima's structures, and not at the other points. The points take a looser SCF tolerance than the default, which moved a test's energy by under 0.2 meV. Where the carrier leaves its orbital on the defect, the difference of the two curves is extended as a straight line. Levels have Kumagai and Oba's correction (Phys. Rev. B 89, 195205), and count from that method's own band edges. The ions beyond the cell are added, as a second vibration that a point charge displaces, to the relaxation energies, Huang–Rhys factors, light, barriers and cross-sections. Cross-sections follow Alkauskas, Yan and Van de Walle (Phys. Rev. B 90, 075202), on each method's anharmonic curves. All take HSE06's electron–phonon coupling with the bands within 26 meV of the edge, uncorrected for the cell's charge, and a point charge's Sommerfeld factor at HSE06's harmonic mean mass. That analysis is by our own code. There is no spin–orbit coupling, dispersion term, vibrational entropy or narrowing of the gap by vibrations.", "lab_check": {"result": "This kind missed most of the marks that were set before it was compared with measurements. Only its levels passed. The figures are HSE06's, mostly for Si, Ge and GaN, and no gate oxide or silicon nitride was checked.", "levels": "Passed in HSE06 and DD-r²SCAN, and missed in the other two. 55 of 57 were found, and missed by 0.13 eV on average (10% of the gap), and by up to 0.67. DD-r²SCAN's missed by 0.13, HISS's by 0.18 and r²SCAN's by 0.28. Differences within a host missed by 0.14 eV, which is 90% of their mean size, though those over 0.2 eV had the right sign in 93% of pairs. The only three in oxides (Ga₂O₃ and ZnO) were all about 0.4 eV too shallow (34 to 71% of their depth). HSE06's gaps of GaN and AlN are 8% too narrow, and the other hybrids' 5 to 16% too wide. Oxides' gaps may be further off.", "relaxation_energies": "Missed. 20 were too large by 0.17 eV on average (53% of the measured mean), as an offset and not a factor, and the other hybrids' were larger still. In GaN about 0.07 eV of that comes from how the measured ones are defined. Changes within a host were good to 28%, and those over 0.1 eV had the right sign in 96% of pairs. Ten phonon energies were 37% too low, largely as they leave out the ions beyond the cell.", "light": "Missed. All 16 energies were too low, by 0.45 eV on average (17%; DD-r²SCAN's missed by 12% and HISS's by 11%) and by up to 1.3 in ZnO, though changes over 0.2 eV within a host all had the right sign. Ten widths in GaN were within 11% on average, but their order was unreliable.", "cross_sections": "Missed badly. 30 of 44 got a value. The 16 that release under three times their relaxation energy were off by a median factor of 10, and by up to 10⁵. The other 14 were off by a median factor of about 6,000, and by up to 10¹⁰ or more, nearly all too low, as were all 7 at attractive centres.", "barriers": "Missed. The cross-sections' own had a value for only 11, which missed by 0.02 eV on average, or as much as their size. Of the 16 classical barriers on the curves, 8 were under 0.1 eV, and the rest were 0.12 to 2.3 eV. So a high barrier or a small cross-section here doesn't show that the real capture is slow."}, "known_error": "A random sample, of 69 levels of 25 defects, was repeated in HSE06 in a cell about twice as large, at one k-point. In gaps over 2 eV the levels moved by 0.3% of the gap on average, the relaxation energies by 1.5% of their mean and the barriers by 5% of theirs. In narrower gaps those were 1.3%, 7% and 27%, the last mostly in a few cases. Cross-sections typically moved under twofold, but at worst by over 10⁵ (in Ge). By the later, fuller set of those repeats, about one in nine distances between the minima, and one in seven Huang–Rhys factors, moved by 10% or more. Searching 26 crossings in all coordinates changed their barriers by about 20% of their mean, and lowered 5 by over 0.1 eV. In a small cell, VASP's HSE06 repeated 172 sums of the two relaxation energies to 0.3% of their mean in the wider gaps, and to 0.5% in the narrower. In one more it ended in another electronic state, and was 55% higher. A barrier that rests on an extended curve is rough. Searching 47 defects again, with three times the random moves, found a state that was over 0.1 eV lower at 5 of their 154 stable charges (3%), all in oxides.", "definitions": "Q is the mass-weighted distance along the straight line from the higher charge's minimum (x = 0) to the lower's (x = 1). A charge's relaxation energy is its energy at the other's structure above its own minimum. Its phonon energy is from the cell's curvature along Q about that minimum, and its Huang–Rhys factor counts the phonons in its relaxation. A barrier on the curves is the least classical energy at which the two states meet, with the carrier at its band's edge. Tunnelling or a crossing off the line can make a real activation energy far lower, and a repulsive centre's field adds to it. Marcus's is (released − λ)²/4λ, for the mean relaxation energy λ, where the two are within twofold. A capture is inverted if it releases more than the final charge's relaxation energy. Light's energies are vertical ones, between the level and that band's edge. They're given where they lie in the gap and both charges keep the carrier on the defect, and don't show that it glows. A width is at half height, for a Gaussian. It takes one vibration along the line for all those in the cell, and so is narrower than they would give wherever soft and stiff ones both take part. A cross-section is for direct capture by many phonons alone, into one final structure, and is the coefficient over √(3kT/m), with the density-of-states mass. It leaves out capture through excited or hydrogen-like states, other vibrations, Auger capture and light, so a real one can be far larger. The carrier is taken to be in its band, though many oxides trap holes by themselves. A host's atom between the sites, with an empty site beside it, has sometimes just swung aside by about 1 Å, with its bonds whole. A small v is a vacancy.", "notes_with_values_in_HSE06_unless_they_name_another_method": ["Some of these results are doubtful; see the notes after them."], "band_gap_eV": {"HSE06": 7.82, "DD-r²SCAN": 10.58, "HISS": 8.97, "r²SCAN": 6.61}, "level_above_valence_band_eV": {"HSE06": 6.65, "DD-r²SCAN": 8.46, "HISS": 7.5, "r²SCAN": 5.7}, "distance_between_the_minima_u½Å": {"HSE06": 5.16, "DD-r²SCAN": 5.4, "HISS": 5.36, "r²SCAN": 5.15}, "longest_move_of_an_atom_Å": {"HSE06": 0.4, "DD-r²SCAN": 0.4, "HISS": 0.41, "r²SCAN": 0.41}, "part_of_each_relaxation_energy_from_ions_beyond_the_cell_eV": 0.33, "states": [{"charge": 1, "net_spin_μB": 0, "structure_in_HSE06": "One B lies between the sites, with 3 O at 1.31 to 1.50 Å. One O lies between the sites, with 1 B at 1.31 Å and 1 Si at 1.63 Å. A 2-fold site of O is empty, 1.69 Å from the B and 1.05 Å from the O. Those two atoms are 1.31 Å apart. Of the host's other atoms, these have drawn together: Si–Si from 3.06 to 2.33 Å. Of the host's other atoms, these have drawn apart: Si–O from 1.62 to 2.67 Å.", "relaxation_energy_eV": {"HSE06": 1.76, "DD-r²SCAN": 1.89, "HISS": 1.86, "r²SCAN": 1.71}, "phonon_energy_meV": {"HSE06": 22, "DD-r²SCAN": 22, "HISS": 22, "r²SCAN": 22}, "Huang_Rhys_factor": {"HSE06": 67.0, "DD-r²SCAN": 73.0, "HISS": 72.0, "r²SCAN": 66.0}}, {"charge": 0, "net_spin_μB": 1, "structure_in_HSE06": "One Si lies between the sites, with 3 O at 1.66 to 1.76 Å and 1 Si at 2.36 Å. One B lies between the sites, with 3 O at 1.29 to 1.54 Å. A 4-fold site of Si is empty, 1.04 Å from the Si and 2.19 Å from the B. Those two atoms are 2.81 Å apart. Of the host's other atoms, these have drawn apart: Si–O from 1.62 to 2.63 Å.", "relaxation_is_a_rough_one_from_an_extended_curve_in": "HSE06, DD-r²SCAN, HISS and r²SCAN", "relaxation_energy_eV": {"HSE06": 1.56, "DD-r²SCAN": 1.87, "HISS": 1.79, "r²SCAN": 1.66}, "phonon_energy_meV": {"HSE06": 22, "DD-r²SCAN": 23, "HISS": 22, "r²SCAN": 22}, "Huang_Rhys_factor": {"HSE06": 58.0, "DD-r²SCAN": 71.0, "HISS": 67.0, "r²SCAN": 63.0}}], "electron_capture": {"reaction": "B_i(+1) + e⁻ → B_i(0)", "centre": "attractive", "energy_released_eV": {"HSE06": 1.18, "DD-r²SCAN": 2.12, "HISS": 1.47, "r²SCAN": 0.9}, "barrier_rests_on_an_extended_curve_in": "HSE06, DD-r²SCAN, HISS and r²SCAN", "barrier_on_the_curves_eV": {"HSE06": 0.03, "DD-r²SCAN": 0.01, "HISS": 0.02, "r²SCAN": 0.09}, "Marcus's_barrier_eV": {"HSE06": 0.03, "DD-r²SCAN": 0.01, "HISS": 0.02, "r²SCAN": 0.09}, "absorbed_light_that_frees_the_carrier_eV": {"HSE06": 2.93, "DD-r²SCAN": 4.01, "HISS": 3.33, "r²SCAN": 2.62}, "doubts_on_the_cross_section": "A value over 8.7e-14 cm² passes what s-wave scattering allows at 300 K, so it only shows that the capture is very fast.", "direct_multiphonon_cross_section_at_300_K_cm²": {"HSE06": 1.4e-13, "DD-r²SCAN": 2.8e-13, "HISS": 2.1e-13, "r²SCAN": 1.3e-14}, "its_range_among_the_hybrids_in_decades": 0.3, "in_HSE06": {"coupling_eV_per_u½Å": 0.02, "coupling_taken_at": "B_i(0)", "Sommerfeld_factor_at_300_K": 25.0, "coefficient_at_300_K_cm³_per_s": 2.3e-06, "cross_section_cm²": {"150 K": 2.5e-13, "450 K": 9.3e-14}, "its_activation_energy_near_300_K_eV": -0.02}}, "hole_capture": {"reaction": "B_i(0) + h⁺ → B_i(+1)", "centre": "neutral", "energy_released_eV": {"HSE06": 6.65, "DD-r²SCAN": 8.46, "HISS": 7.5, "r²SCAN": 5.7}, "barrier_on_the_curves_eV": {"HSE06": "over 2.5", "DD-r²SCAN": "over 2.5", "HISS": "over 2.5", "r²SCAN": "over 2.5"}, "Marcus's_barrier_eV": {"HSE06": "over 2.5", "DD-r²SCAN": "over 2.5", "HISS": "over 2.5", "r²SCAN": 2.39}, "emitted_light_eV": {"HSE06": 4.89, "DD-r²SCAN": 6.57, "HISS": 5.64, "r²SCAN": 3.99}, "its_width_at_0_K_eV": {"HSE06": 0.62, "DD-r²SCAN": 0.63, "HISS": 0.62, "r²SCAN": 0.61}, "no_cross_section": "No usable electron–phonon coupling was obtained."}, "agreement_between_methods": {"the_level_lies": {"in the gap's upper half": "HSE06, DD-r²SCAN, HISS and r²SCAN"}, "the_lower_barrier_on_the_curves_is": {"the electron's": "HSE06, DD-r²SCAN, HISS and r²SCAN"}, "the_electron's_capture_is": {"not inverted": "HSE06, HISS and r²SCAN", "inverted": "DD-r²SCAN"}, "the_hole's_capture_is": {"inverted": "HSE06, DD-r²SCAN, HISS and r²SCAN"}, "range_of_λ_among_the_hybrids_as_percent_of_its_mean": 12}, "atoms_in_HSE06": {"orbital_that_takes_the_carrier": "By Löwdin's projections at x = 0.5 and one k-point, which can make like atoms differ, it has 44% on Si2 (mostly p), 22% on Si3 (mostly p) and 8% on O5 (mostly p), and 5% on the half of the atoms that is furthest from the defect.", "bonds_and_near_distances_that_change_most_Å_from_+1_to_0": ["Si2–O2 1.661 → 1.757", "O5–Si2 1.629 → 1.718", "Si2–O4 1.607 → 1.658", "Si3–O6 1.619 → 1.661", "Si3–O7 1.612 → 1.645", "O3–B1 1.503 → 1.535"], "columns": "atom | place at x = 0, in Å from the defect's middle | move to x = 1, in Å | moments at x = 0 and 1, in μB", "nearest_atoms": ["B1 | 0.93 0.14 0.12 | 0.00 -0.18 0.03 | 0.00 0.02", "O1 | -0.28 0.36 -0.31 | -0.03 0.00 0.22 | 0.00 0.00", "O2 | 1.24 -0.84 0.95 | 0.07 -0.31 -0.25 | 0.00 0.02", "O3 | 2.10 1.00 -0.24 | -0.02 -0.11 0.02 | 0.00 0.00", "Si1 | -1.60 0.39 -1.26 | 0.04 -0.03 0.14 | 0.00 0.00", "Si2 | 0.47 -2.25 1.39 | -0.01 -0.31 -0.06 | 0.00 0.40", "O4 | -0.98 -2.06 2.05 | -0.03 -0.01 -0.12 | 0.00 0.03", "O5 | 0.22 -3.04 -0.01 | -0.19 -0.03 -0.24 | 0.00 0.08", "Si3 | 2.31 -2.41 2.83 | -0.11 0.14 0.09 | 0.00 0.23", "O6 | 3.68 -2.50 1.98 | -0.06 0.11 0.10 | 0.00 0.01", "O7 | 2.16 -3.71 3.78 | -0.01 0.10 0.09 | 0.00 0.01"]}, "curves_in_HSE06": {"columns": "x | Q in u½Å | the cell's energy in eV above its own minimum, of B_i(+1) | of B_i(0). Brackets mark a point that the curve leaves out, as one charge's electrons are changing their state there or before it, and a dash one that wasn't obtained.", "points": ["-1.19 | -6.12 | 2.618 | (3.456)", "-0.89 | -4.61 | 1.419 | (2.307)", "-0.60 | -3.11 | 0.618 | (1.543)", "-0.31 | -1.58 | 0.153 | (1.107)", "0.00 | 0.00 | 0.000 | (0.964)", "0.25 | 1.29 | 0.094 | 0.755", "0.50 | 2.58 | 0.367 | 0.368", "0.75 | 3.87 | 0.811 | 0.097", "1.00 | 5.16 | 1.423 | 0.000", "1.30 | 6.73 | 2.399 | 0.154", "1.60 | 8.24 | 3.586 | 0.610", "1.90 | 9.78 | 5.057 | 1.406", "2.21 | 11.40 | 6.880 | 2.601"]}, "host_crystal": {"primitive_cell_Å": ["4.9192 0.0000 0.0000", "-2.4596 4.2602 0.0000", "0.0000 0.0000 5.4160"], "supercell_matrix": [[-2, 1, 0], [-2, -3, 0], [2, 1, 2]], "nearest_image_Å": 13, "means_over_directions_in_r²SCAN": {"optical_permittivity": 2.4, "static_permittivity": 4.5, "mean_longitudinal_optical_phonon_meV": 124}, "masses_of_one_band_and_valley_in_HSE06": {"electron": {"density_of_states": 0.49, "harmonic_mean": 0.49}, "hole": {"density_of_states": 4.2, "harmonic_mean": 3.0}}}, "notes_on_the_results": {"notes_with_values_in_HSE06_unless_they_name_another_method": ["This B_i(0) lies 1.67 eV above the lowest that was found at that charge, and so is metastable. The level between the two charges' lowest states is at 4.98 eV from the valence band's edge.", "B_i(0) is never the lowest charge (a negative U), by at least 0.20 eV: +1 and -1 are equal at 4.77 eV from the valence band's edge.", "A level that involves a strongly relaxed state can depend on the cell. "]}, "run_times": ["HSE06 relaxation and search for lower electronic states in our DFT code, 4 runs (145 atoms): 18 to 31 s each on one H100.", "HSE06 in our DFT code: both charges' relaxations, the points of both curves, and the searches for lower electronic states (145 atoms): 151 s on one H100.", "HSE06 relaxation of the perfect supercell, and band edges in the primitive cell, in our DFT code (144 atoms): 15 s on one H200.", "HSE06 electron–phonon couplings with the band edges in our DFT code (145 atoms): 75 s on one H100.", "DD-r²SCAN in our DFT code: both charges' relaxations, the points of both curves, and the searches for lower electronic states (145 atoms): 225 s on one H100.", "DD-r²SCAN relaxation of the perfect supercell, and band edges in the primitive cell, in our DFT code (144 atoms): 14 s on one H200.", "HISS in our DFT code: both charges' relaxations, the points of both curves, and the searches for lower electronic states (145 atoms): 165 s on one H100.", "HISS relaxation of the perfect supercell, and band edges in the primitive cell, in our DFT code (144 atoms): 24 s on one H200.", "r²SCAN in our DFT code: both charges' relaxations, the points of both curves, and the searches for lower electronic states (145 atoms): 483 s on 32 vCPUs (AMD EPYC).", "r²SCAN relaxation of the perfect supercell, and band edges in the primitive cell, in our DFT code (144 atoms): 10 s on 32 vCPUs (AMD EPYC)."]}